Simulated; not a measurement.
{"property": "the formation energy and dipole of a step, from a vicinal face", "crystal": "fcc Rh", "terrace": "(110)", "step": "the step along [1-12]", "vicinal_face": "(11 9 -1)", "PBEsol_sizes_ang": {"terraces' width": 10.89, "step's period": 4.62, "step's height": 1.33}, "series": ["The step along [1-12] on Rh(110), by the terraces' width", "The step along [1-12] between (110) terraces, on the (11 9 -1) faces of fcc crystals, by the crystal"], "method": "Plane-wave PAW DFT in VASP 6.6.1, in r²SCAN+rVV10, PBEsol, RPBE and LDA, with the dataset Rh (made for PBE), a cutoff of 400 eV and 0.3 eV of first-order Methfessel–Paxton smearing, from which the energies are extrapolated to none. In rVV10, b is 11.95. PBEsol relaxed the atoms, keeping their symmetry, until no force passed 0.007 eV/Å, with rough real-space projectors and 16 k-points in the whole zone. Each method's energy is a single point on that structure, stretched to the method's own bulk lattice, on 76 k-points in PBEsol and as dense a mesh in the others. Each slab's energy includes a small correction for the truncation of its Ewald sum. The runs have no spin. There is no spin–orbit, zero-point or thermal term. No reconstruction was tried, though some real faces and edges have one.", "definitions": "A vicinal face is a regular staircase of terraces and steps, each one layer high. The step's energy is the face's energy less that of its terraces, for each period or length of step, so it includes the steps' interaction at this spacing. The terraces' part is read from a straight line through the energies of relaxed flat slabs of 6 to 19 layers, whose single points have 1080 k-points, at as many Rh atoms for the area projected on the terrace. That fit, and the mean that gives the terrace's work function, weight the thicker slabs more. The dipole is the fall in the work function from the flat terrace's, times the face's area for each period of step and the vacuum's permittivity, and is positive with its positive end outward. Each slab was cut from the bulk crystal with a centre of inversion, so that its two faces are alike, and no atom is held. Lengths are in Å, and atoms are listed from the outermost in. Neighbours are those within 3.20 Å as cut. An atom's move and the mean change in its distances to them are from the slab as cut. Its d centre is the mean energy of its filled d states, relative to the Fermi level.", "known_errors": "This method missed our check against 13 measured step energies, some of which are free energies at high temperature. r²SCAN+rVV10's median error was 17% (PBEsol 11%, LDA 14%, RPBE 41%), within our mark of 20%, but only 61% of clearly different pairs came in the right order, where we asked for 80%. Its eight values on Cu, Ag, Pt and Pb were all within 20%, and two on TiN(100) within 31%. On Nb(110) it was five times the measured value, whose surface probably held oxygen. Its dipoles were 28% under the measured one on Cu(111), and 76% under on Pt(111). In PBEsol tests, steps' energies on Cu(111), Cu(100), Ru(0001), Mo(110) and Ir(111) stayed within ±1.5% in slabs 16 to 24 Å thick. Al's were up to 17% higher at 18 Å than at 24 Å with a denser k-mesh and wider smearing, and their dipoles were up to 3.5 times as large, or of the other sign. From 24 to 36 Å, four of Al's then stayed within ±3%, though their dipoles still moved by 10 to 28%. One on Ir(110) varied by ±9% from 18 to 30 Å, one on Pb(100) by ±10% from 18 to 24 Å, and one on Pb(111) by ±13% from 18 to 36 Å. On wide terraces of Cu and Ag, a k-mesh 1.7 times as dense each way moved them by 1 to 3%. Relaxing in each method moved those on Cu, Ru, Mo and TiN(100) by at most 0.5%. None of 13 steps found a lower structure when shaken in a cell twice as long.", "step_energy_meV_per_period": {"r²SCAN+rVV10": 298, "PBEsol": 291, "RPBE": 233, "LDA": 302}, "step_energy_meV_per_ang": {"r²SCAN+rVV10": 64.2, "PBEsol": 63.0, "RPBE": 49.4, "LDA": 65.7}, "changes_in_PBEsol's_energy_per_period_in_numerical_checks": {"a slab about 13 Å thick in place of 18": "+29 meV (10%)", "a k-mesh about 1.25 times as coarse each way": "+1 meV (0%)", "the two flat slabs of the nearest thicknesses in place of the line through all": "-2 meV (1%)"}, "trial_with_spin": "In r²SCAN+rVV10, on the relaxation's k-mesh and begun with 1 μB on each transition-metal atom, the thinner slab kept up to 0.71 μB on an atom, and changed in energy by -40 meV for each period of step, with its terrace and all that lies beneath.", "vicinal_face's_surface_energy_J_per_m2": {"r²SCAN+rVV10": 3.077, "PBEsol": 2.947, "RPBE": 2.198, "LDA": 3.161}, "vicinal_face's_work_function_eV": {"r²SCAN+rVV10": 4.64, "PBEsol": 4.7, "RPBE": 4.42, "LDA": 4.97}, "step_dipole_debye_per_period": {"PBEsol": -0.009, "RPBE": -0.02, "LDA": -0.006}, "change_in_PBEsol's_dipole_on_the_thinner_slab": "-0.064 debye", "in_PBEsol": {"missing_neighbours_per_period_beyond_the_terraces'": 1.0, "estimate_from_the_terrace's_energy_and_square_roots_of_neighbour_counts_meV_per_period": 314, "fall_in_the_step's_energy_by_relaxation_meV_per_period": 26, "slab": {"face": "(11 9 -1)", "atoms": {"Rh": 67}, "thickness_in_the_terrace's_layers": 13.4, "cell_ang": [[4.622, 0.0, 0.0], [0.77, 10.976, 0.0], [0.0, 0.0, 29.5]], "upper_face's_atoms_that_lack_neighbours": ["Rh at 4.57 5.49 23.33; 6 neighbours; moved by -0.05 -0.03 -0.16; bonds -3.0%; d centre -2.24 eV", "Rh at 3.06 3.37 23.10; 7 neighbours; moved by -0.02 +0.02 -0.13; bonds -2.2%; d centre -2.39 eV", "Rh at 1.54 1.21 22.84; 7 neighbours; moved by +0.00 +0.02 -0.12; bonds -2.1%; d centre -2.39 eV", "Rh at 0.77 10.00 22.58; 7 neighbours; moved by +0.00 +0.00 -0.12; bonds -2.1%; d centre -2.38 eV", "Rh at 3.88 7.82 22.36; 8 neighbours; moved by +0.02 -0.02 -0.07; bonds -1.4%; d centre -2.52 eV", "Rh at 2.28 5.70 22.17; 10 neighbours; moved by -0.03 +0.02 +0.00; bonds -0.6%; d centre -2.77 eV", "Rh at 0.76 3.50 21.91; 11 neighbours; moved by -0.01 -0.02 +0.01; bonds -0.7%; d centre -3.02 eV", "Rh at 3.85 1.34 21.66; 11 neighbours; moved by -0.01 -0.02 +0.03; bonds -0.5%; d centre -3.02 eV", "Rh at 3.09 10.14 21.42; 11 neighbours; moved by +0.01 -0.02 +0.04; bonds -0.4%; d centre -2.99 eV", "Rh at 1.55 7.99 21.14; 11 neighbours; moved by +0.01 -0.01 +0.03; bonds -0.3%; d centre -2.98 eV"]}}, "terrace's_surface_energy_J_per_m2": {"r²SCAN+rVV10": 3.007, "PBEsol": 2.876, "RPBE": 2.143, "LDA": 3.087}, "terrace's_work_function_eV": {"r²SCAN+rVV10": 4.63, "PBEsol": 4.69, "RPBE": 4.4, "LDA": 4.96}, "bulk_lattices_ang": {"r²SCAN+rVV10": {"a": 3.795}, "PBEsol": {"a": 3.774}, "RPBE": {"a": 3.848}, "LDA": {"a": 3.754}}, "doubts": ["Some of these results are doubtful; see the notes after them."], "notes_on_the_results": {"doubts": ["In r²SCAN+rVV10, spin lowers the thinner slab by 40 meV for each period of step, so that method's values, which are without spin, aren't of its lowest state. The other methods weren't tried with spin.", "The thinner slab moves PBEsol's dipole of -0.009 debye by 0.064, so the dipoles are only rough."]}, "run_times": ["r²SCAN+rVV10 fit of a bulk lattice, in VASP (1 atoms): 94 s on 16 vCPUs (AMD EPYC).", "PBEsol fit of a bulk lattice, in VASP (1 atoms): 28 s on 16 vCPUs (Intel Xeon).", "RPBE fit of a bulk lattice, in VASP (1 atoms): 28 s on 16 vCPUs (AMD EPYC).", "LDA fit of a bulk lattice, in VASP (1 atoms): 46 s on 16 vCPUs (AMD EPYC).", "PBEsol relaxation of a slab, in VASP, 2 runs (49 to 67 atoms): 706 to 1,574 s each on 32 vCPUs (AMD EPYC, Intel Xeon).", "r²SCAN+rVV10 single point of a slab, in VASP, 3 runs (49 to 67 atoms): 498 to 5,163 s each on 32 vCPUs (AMD EPYC).", "PBEsol relaxation of a slab, in VASP, 14 runs (6 to 19 atoms): 149 to 2,265 s each on 16 vCPUs (AMD EPYC, Intel Xeon).", "r²SCAN+rVV10 single point of a slab, in VASP, 14 runs (6 to 19 atoms): 503 to 4,604 s each on 16 vCPUs (AMD EPYC, Intel Xeon).", "PBEsol single point of a slab, in VASP, 3 runs (49 to 67 atoms): 2,086 to 3,250 s each on 32 vCPUs (AMD EPYC, Intel Xeon).", "PBEsol single point of a slab, in VASP, 14 runs (6 to 19 atoms): 206 to 2,287 s each on 16 vCPUs (AMD EPYC, Intel Xeon).", "RPBE single point of a slab, in VASP (67 atoms): 4,525 s on 32 vCPUs (AMD EPYC).", "RPBE single point of a slab, in VASP, 14 runs (6 to 19 atoms): 170 to 1,682 s each on 16 vCPUs (AMD EPYC).", "LDA single point of a slab, in VASP (67 atoms): 5,002 s on 32 vCPUs (AMD EPYC).", "LDA single point of a slab, in VASP, 14 runs (6 to 19 atoms): 179 to 2,414 s each on 16 vCPUs (AMD EPYC, Intel Xeon)."]}